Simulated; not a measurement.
{"formula": "C10H2Cl4F3NO2", "space_group": "P-1", "property": "spin–orbit splittings at the band edges", "method": {"name": "r²SCAN with spin–orbit coupling", "program": "dft", "known_error": "In our tests on 11 semiconductors with no atom heavier than tellurium, r²SCAN's split-off energies were typically 5% under the measured ones (in Carrier and Wei, arXiv:cond-mat/0403409), while its gaps are usually too narrow, and its spin splittings have had only one test against measurement (Sakano et al., arXiv:1205.3005)."}, "notes": ["The bands, and so the gap, were made self-consistent with spin–orbit coupling, with no atom moved.", "The crystal has an inversion, which with time reversal keeps every level twofold, so no band's spins are split.", "Coordinates of k are in the reciprocal axes of the conventional cell.", "The remaining notes are on the crystal's structure and ground state.", "In a crystal of molecules, the gap in r²SCAN+rVV10 was typically 35 to 45% narrower than by G₀W₀ in our tests."], "structure": {"cell": {"a": 4.789, "b": 10.842, "c": 12.069, "alpha": 102.31, "beta": 102.35, "gamma": 92.72}, "sites": [["C", "2i", 0.0611, 0.4926, 0.2107], ["C", "2i", 0.0752, 0.3813, 0.6315], ["C", "2i", 0.0686, 0.386, 0.1253], ["C", "2i", 0.0909, 0.7266, 0.875], ["C", "2i", 0.105, 0.51, 0.7079], ["C", "2i", 0.1052, 0.9196, 0.3453], ["C", "2i", 0.2206, 0.6206, 0.239], ["C", "2i", 0.2431, 0.7308, 0.7884], ["C", "2i", 0.2434, 0.8159, 0.3976], ["C", "2i", 0.2555, 0.6205, 0.7045], ["H", "2i", 0.2094, 0.8282, 0.4856], ["H", "2i", 0.4723, 0.8256, 0.401], ["O", "2i", 0.1896, 0.341, 0.5527], ["O", "2i", 0.4046, 0.6596, 0.197], ["N", "2i", 0.122, 0.6909, 0.3323], ["Cl", "2i", 0.1034, 0.8581, 0.9823], ["Cl", "2i", 0.2632, 0.3888, 0.0222], ["Cl", "2i", 0.4212, 0.87, 0.7864], ["Cl", "2i", 0.4536, 0.6249, 0.6032], ["F", "2i", 0.1459, 0.916, 0.2383], ["F", "2i", 0.1801, 0.0877, 0.663], ["F", "2i", 0.2173, 0.0343, 0.4129]], "relaxed_in": "r²SCAN+rVV10", "starting_structure": "a measured one from the Crystallography Open Database"}, "values": {"r²SCAN_gap_without_the_coupling_eV": 2.84, "r²SCAN_gap_with_the_coupling_eV": 2.84, "valence_top_at": "near k = (0.46, 0.5, −0.62)", "conduction_bottom_at": "near k = (0.5, 0.04, −0.08)", "valence_spin_splitting_meV": 0, "valence_spin_splitting_coefficient_α_eV_Å": 0, "conduction_spin_splitting_meV": 0, "conduction_spin_splitting_coefficient_α_eV_Å": 0}, "ground_state": {"method": "r²SCAN+rVV10", "program": "dft", "energy_above_hull_meV_per_atom": 145, "magnetic_order": "none"}, "notes_on_the_results": {"notes": ["Without the coupling, neither edge is a threefold level that lies clear of the other bands, so no split-off energy is given."]}, "run_times": {"this_property": ["r²SCAN single point, 2 runs (44 atoms): 5 s (20 k-points) and 29 s (72 k-points) on 16 vCPUs.", "r²SCAN single point with band energies, 3 runs (44 atoms, 20 k-points): from 32 s (bands at 45 k-points) to 36 s (bands at 76 k-points) on 16 vCPUs (Intel Xeon), summing to 1.7 min.", "r²SCAN+SOC single point with band energies (44 atoms, 20 k-points, with a search for the band edges over many further k-points): 52 s on 16 vCPUs (Intel Xeon).", "Together these used 50 vCPU-minutes."]}}